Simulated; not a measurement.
{"formula": "Cu2GaAlSe4", "space_group": "I-42m", "property": "relaxed structure and formation energy", "method": {"name": "r²SCAN", "program": "dft", "known_error": "On compounds other than oxides and halides in our tests, it missed measured formation enthalpies by 0.06 eV per atom and volumes by 1.6% on average. Its competing phases and elements may have used any of our builds. Put on one zero, their energies agreed within 0.13 meV per atom in nine of ten, but about one magnetic run in fifty ended in another state."}, "notes": ["A learned potential took the relaxation's first steps, and DFT finished it. No distortion of lower symmetry was looked for, except any that an order of spins or orbitals brings, so the crystal may be unstable against one.", "The hull is built from a list of measured and predicted phases of these elements, in the same method. Most of those were relaxed by a learned potential and then loosely by DFT, which in a few left the potential's cell as it was.", "In our tests the cohesive energies of 22 transition metals missed by 0.4 eV per atom on average, and a compound carries its elements' errors in proportion.", "The formation energy is relative to fcc Cu, α-Ga, fcc Al and trigonal Se.", "r²SCAN puts Cu's and Ag's filled d levels too high, so such a compound's gap is typically 0.6 to 1.1 eV too narrow, and can close."], "caution": "Some of these results are doubtful; see the notes after them.", "values": {"formation_energy_eV_per_atom": -0.651, "energy_above_hull_meV_per_atom": 13, "cohesive_energy_eV_per_atom": 3.69, "band_gap_eV": 0.62, "gap_is_direct": true, "least_direct_gap_eV": 0.62, "density_g_per_cm3": 5.17, "volume_Å3_per_atom": 21.68, "magnetic_order": "none", "dimensions_of_bonding": 3, "is_polar": false, "nearest_neighbours_Å": {"Cu–Se": 2.4, "Al–Se": 2.42, "Ga–Se": 2.44}, "neighbours": {"Cu": "4 Se at 2.40 Å [CuSe₄ tetrahedron]", "Ga": "4 Se at 2.44 Å [GaSe₄ tetrahedron]", "Al": "4 Se at 2.42 Å [AlSe₄ tetrahedron]", "Se": "2 Cu at 2.40 Å, 1 Al at 2.42 Å and 1 Ga at 2.44 Å"}, "shortest_distances_of_other_pairs_Å": {"Cu–Cu": 3.92, "Ga–Al": 3.92, "Cu–Ga": 3.96, "Cu–Al": 3.96}, "lowest_mixture_of_other_formulas": [{"formula": "CuAlSe2", "space_group": "I-42d", "share_of_atoms": 0.5, "formation_energy_eV_per_atom": -0.753, "structure_is_from": "the Materials Project"}, {"formula": "CuGaSe2", "space_group": "I-42d", "share_of_atoms": 0.5, "formation_energy_eV_per_atom": -0.575, "structure_is_from": "the Materials Project"}], "energy_above_that_mixture_meV_per_atom": 13}, "measured": ["Measured on CuAl0.5Ga0.5Se2 (alloy): band gap 2.21 eV (single crystal, 10 K, from A exciton series, wavelength-modulated reflectivity)."], "structure": {"cell": {"a": 5.542, "c": 11.294}, "sites": [["Cu", "4d", 0, 0.5, 0.25], ["Ga", "2a", 0, 0, 0], ["Al", "2b", 0, 0, 0.5], ["Se", "8i", 0.2481, 0.2481, 0.3728]], "relaxed_in": "r²SCAN", "before_relaxation": {"source": "a calculated one from the Alexandria database", "space_group": "I-42m", "cell": {"a": 5.609, "c": 11.396}, "sites": [["Cu", "4d", 0, 0.5, 0.25], ["Ga", "2a", 0, 0, 0], ["Al", "2b", 0, 0, 0.5], ["Se", "8i", 0.2472, 0.2472, 0.372]]}}, "notes_on_the_results": {"notes": ["With a gap as narrow as this crystal's, r²SCAN can put the wrong valley lowest, as it does in Ge.", "Through its 4 Se, Cu shares corners with 4 Cu (Cu–Se–Cu 109°), 4 Ga and 4 Al. Through its 4 Se, Ga shares corners with 8 Cu and 4 Al. Through its 4 Se, Al shares corners with 8 Cu and 4 Ga.", "Another structure of this formula, one from the Materials Project in space group I-4, lies 12 meV per atom below the crystal. That structure has a formation energy of −0.663 eV per atom and 21.8 Å³ per atom, and is listed with 8 atoms in its primitive cell. On its own mesh of k-points, that structure's gap is 1.0 eV in r²SCAN (a full calculation, which looks between those k-points, may find it up to 1 eV narrower, or closed).", "No moments survive from a start with parallel spins.", "The band gap is direct, at Γ."]}, "run_times": {"relaxation_and_ground_state": ["The learned potential PET-MAD, first guess at the structure, which DFT may not use (8 atoms): 14 s on 4 vCPUs (AMD EPYC).", "r²SCAN single point, 3 runs (8 atoms): from 9 s (75 k-points, spin-polarised) to 11 s (245 k-points) on 4 vCPUs (AMD EPYC), summing to 31 s.", "r²SCAN relaxation (8 atoms, 147 k-points, 4 steps): 12 s on 4 vCPUs (AMD EPYC).", "r²SCAN single point with band energies, 2 runs (8 atoms, 147 k-points): 6 s (bands at 3 k-points) and 15 s (bands at 90 k-points) on 4 vCPUs (AMD EPYC).", "Together these used 5.2 vCPU-minutes."]}}